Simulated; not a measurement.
{"material": "amorphous Sc₀.₈Al₀.₂O₁.₂₉N₀.₁₄ on GaN", "family": "amorphous insulators on GaN and silicon carbide", "design": {"channel": "GaN", "host": "Sc", "guest": "Al", "share": 0.2, "nitrogen": 0.1}, "what": "one periodic stack of amorphous Sc₀.₈Al₀.₂O₁.₂₉N₀.₁₄ and GaN(0001), with two interfaces", "formula": "Al10Ga120Sc40H18N128O72", "method": "Quenched from the melt with the learned potential PET-MAD, and partly relaxed in r²SCAN with the channel's inner planes held. The barriers use this stack's line-up, HSE06 edges for the channel, and dielectric-dependent PBE0 edges for the vibrating glass. The channel is two mirrored halves, whose backs are capped with hydrogen and face each other across a gap.", "check_against_measurements": {"summary": "Barriers for holes were compared with 18 photoemission values from three groups, mostly of simple oxides on GaN. A change of insulator within one group's values was 0.63 eV off, against 1.03 eV for predicting no change, but among the metal oxides alone it was hardly better than predicting no change. Barriers for electrons failed the same check (1.6 eV off, no better than no change), and oxynitrides, the interface's own dipole and the other properties are unchecked.", "properties": {"barrier for holes": {"bar": "missed, with an error in a change of 0.63 eV, where 0.5 was allowed and predicting no change gives 1.03", "least_change_taken_as_resolved": "0.65 eV"}}, "failed": {"barrier for electrons": "an error in a change of 1.63 eV, against a bar of 0.50 and 1.60 for predicting no change"}}, "known_limit": "Against 12 measured cases on GaN and SiC, ten of this method's conduction edges were within about 0.8 eV, as often high as low. MgO's was about 3 eV too low, and that of an oxide of Al and Ti 1.5 eV too high. So a change in the barrier for electrons between insulators was no better than predicting none.", "caveats": ["By our own rule, a cell is partly crystallised if its cations' strongest Bragg peak is over half a perfect crystal's. Glassy ones have 0.15 to 0.4 of it, and some lie between.", "The hybrid's gaps of these glasses can miss those of real films by about 2 eV either way. Silica's is 9.9 eV against a measured 8.9 (Afanas'ev and Stesmans, 2000), and MgO's barriers on GaN are 2.3 eV for holes and 0.1 for electrons, against a measured 1.2 and 2.8 (Supardan and colleagues, 2019)."], "quench_ps": 13.8, "partly_crystallised": false, "strongest_bragg_peak_of_the_cations": 0.375, "barriers_ev": {"electrons": 1.228, "holes": 0.807}, "r2scan_gap_at_one_k_point_ev": 2.084, "largest_force_left_ev_angstrom": 0.101, "structure_from_learned_potential": {"lattice_angstrom": [[9.567, 5.524, 0.0], [-9.567, 5.524, 0.0], [0.0, 0.0, 46.186]], "sites_fractional": [["Ga", 0.9955, 0.4961, 0.6085], ["Ga", 0.1667, 0.8309, 0.6071], ["Ga", 0.999, 0.9971, 0.6079], ["Ga", 0.1619, 0.329, 0.6072], ["Ga", 0.3309, 0.6638, 0.6068], ["Ga", 0.3316, 0.1641, 0.6065], ["Ga", 0.4973, 0.4964, 0.6072], ["Ga", 0.6631, 0.8291, 0.6079], ["Ga", 0.4961, 0.9949, 0.6083], ["Ga", 0.6653, 0.3322, 0.6073], ["Ga", 0.8321, 0.6646, 0.6085], ["Ga", 0.8309, 0.1653, 0.6081], ["N", 0.164, 0.6633, 0.5935], ["N", 0.3322, 0.9977, 0.5935], ["N", 0.1641, 0.1635, 0.5936], ["N", 0.3305, 0.496, 0.5937], ["N", 0.4986, 0.8297, 0.5933], ["N", 0.4984, 0.3313, 0.5932], ["N", 0.6652, 0.6639, 0.5942], ["N", 0.8311, 0.997, 0.5947], ["N", 0.6629, 0.1631, 0.5943], ["N", 0.8306, 0.4989, 0.5936], ["N", 0.9996, 0.8315, 0.5939], ["N", 0.9956, 0.3302, 0.5932], ["Ga", 0.166, 0.666, 0.5514], ["Ga", 0.3335, 0.9995, 0.5513], ["Ga", 0.1662, 0.1663, 0.5513], ["Ga", 0.333, 0.4995, 0.5513], ["Ga", 0.5, 0.833, 0.5513], ["Ga", 0.5001, 0.3333, 0.5511], ["Ga", 0.6668, 0.6664, 0.5516], ["Ga", 0.8331, 0.9998, 0.5518], ["Ga", 0.6662, 0.1661, 0.5517], ["Ga", 0.8332, 0.5001, 0.5515], ["Ga", 0.0, 0.8331, 0.5515], ["Ga", 0.9993, 0.3332, 0.5514], ["N", 0.0, 0.5, 0.5374], ["N", 0.1667, 0.8333, 0.5374], ["N", 0.0, 0.0, 0.5374], ["N", 0.1667, 0.3333, 0.5374], ["N", 0.3333, 0.6667, 0.5374], ["N", 0.3333, 0.1667, 0.5374], ["N", 0.5, 0.5, 0.5374], ["N", 0.6667, 0.8333, 0.5374], ["N", 0.5, 0.0, 0.5374], ["N", 0.6667, 0.3333, 0.5374], ["N", 0.8333, 0.6667, 0.5374], ["N", 0.8333, 0.1667, 0.5374], ["Ga", 0.0, 0.5, 0.495], ["Ga", 0.1667, 0.8333, 0.495], ["Ga", 0.0, 0.0, 0.495], ["Ga", 0.1667, 0.3333, 0.495], ["Ga", 0.3333, 0.6667, 0.495], ["Ga", 0.3333, 0.1667, 0.495], ["Ga", 0.5, 0.5, 0.495], ["Ga", 0.6667, 0.8333, 0.495], ["Ga", 0.5, 0.0, 0.495], ["Ga", 0.6667, 0.3333, 0.495], ["Ga", 0.8333, 0.6667, 0.495], ["Ga", 0.8333, 0.1667, 0.495], ["N", 0.1667, 0.6667, 0.4812], ["N", 0.3333, 1.0, 0.4812], ["N", 0.1667, 0.1667, 0.4812], ["N", 0.3333, 0.5, 0.4812], ["N", 0.5, 0.8333, 0.4812], ["N", 0.5, 0.3333, 0.4812], ["N", 0.6667, 0.6667, 0.4812], ["N", 0.8333, 1.0, 0.4812], ["N", 0.6667, 0.1667, 0.4812], ["N", 0.8333, 0.5, 0.4812], ["N", 0.0, 0.8333, 0.4812], ["N", 1.0, 0.3333, 0.4812], ["Ga", 0.1667, 0.6667, 0.4388], ["Ga", 0.3333, 1.0, 0.4388], ["Ga", 0.1667, 0.1667, 0.4388], ["Ga", 0.3333, 0.5, 0.4388], ["Ga", 0.5, 0.8333, 0.4388], ["Ga", 0.5, 0.3333, 0.4388], ["Ga", 0.6667, 0.6667, 0.4388], ["Ga", 0.8333, 1.0, 0.4388], ["Ga", 0.6667, 0.1667, 0.4388], ["Ga", 0.8333, 0.5, 0.4388], ["Ga", 0.0, 0.8333, 0.4388], ["Ga", 1.0, 0.3333, 0.4388], ["N", 0.0, 0.5, 0.4249], ["N", 0.1667, 0.8333, 0.4249], ["N", 0.0, 0.0, 0.4249], ["N", 0.1667, 0.3333, 0.4249], ["N", 0.3333, 0.6667, 0.4249], ["N", 0.3333, 0.1667, 0.4249], ["N", 0.5, 0.5, 0.4249], ["N", 0.6667, 0.8333, 0.4249], ["N", 0.5, 0.0, 0.4249], ["N", 0.6667, 0.3333, 0.4249], ["N", 0.8333, 0.6667, 0.4249], ["N", 0.8333, 0.1667, 0.4249], ["Ga", 0.0, 0.5, 0.3826], ["Ga", 0.1667, 0.8333, 0.3826], ["Ga", 0.0, 0.0, 0.3826], ["Ga", 0.1667, 0.3333, 0.3826], ["Ga", 0.3333, 0.6667, 0.3826], ["Ga", 0.3333, 0.1667, 0.3826], ["Ga", 0.5, 0.5, 0.3826], ["Ga", 0.6667, 0.8333, 0.3826], ["Ga", 0.5, 0.0, 0.3826], ["Ga", 0.6667, 0.3333, 0.3826], ["Ga", 0.8333, 0.6667, 0.3826], ["Ga", 0.8333, 0.1667, 0.3826], ["N", 0.1667, 0.6667, 0.3687], ["N", 0.3333, 1.0, 0.3687], ["N", 0.1667, 0.1667, 0.3687], ["N", 0.3333, 0.5, 0.3687], ["N", 0.5, 0.8333, 0.3687], ["N", 0.5, 0.3333, 0.3687], ["N", 0.6667, 0.6667, 0.3687], ["N", 0.8333, 1.0, 0.3687], ["N", 0.6667, 0.1667, 0.3687], ["N", 0.8333, 0.5, 0.3687], ["N", 0.0, 0.8333, 0.3687], ["N", 1.0, 0.3333, 0.3687], ["H", 0.3333, 1.0, 0.3466], ["H", 0.1667, 0.1667, 0.3466], ["H", 0.3333, 0.5, 0.3466], ["H", 0.5, 0.8333, 0.3466], ["H", 0.6667, 0.6667, 0.3466], ["H", 0.6667, 0.1667, 0.3466], ["H", 0.8333, 0.5, 0.3466], ["H", 0.0, 0.8333, 0.3466], ["H", 1.0, 0.3333, 0.3466], ["Ga", 0.0017, 0.5042, 0.0017], ["Ga", 0.1649, 0.836, 0.9989], ["Ga", 0.0015, 0.0021, 0.9991], ["Ga", 0.1728, 0.3384, 0.0005], ["Ga", 0.3377, 0.6718, 0.9999], ["Ga", 0.335, 0.1701, 0.0005], ["Ga", 0.5004, 0.5035, 0.0007], ["Ga", 0.672, 0.8424, 0.9993], ["Ga", 0.5016, 0.0021, 0.9995], ["Ga", 0.6692, 0.3353, 0.0001], ["Ga", 0.8358, 0.6707, 0.0019], ["Ga", 0.8347, 0.1691, 0.001], ["N", 0.1694, 0.6725, 0.0134], ["N", 0.3336, 0.0015, 0.0132], ["N", 0.1674, 0.1682, 0.0135], ["N", 0.3357, 0.5034, 0.0148], ["N", 0.5051, 0.8393, 0.0138], ["N", 0.5023, 0.3363, 0.0137], ["N", 0.6678, 0.6715, 0.0135], ["N", 0.8385, 0.0049, 0.0143], ["N", 0.6677, 0.1692, 0.014], ["N", 0.8324, 0.5023, 0.0147], ["N", 0.0014, 0.8374, 0.0143], ["N", 0.0035, 0.3359, 0.014], ["Ga", 0.1676, 0.6681, 0.056], ["Ga", 0.3334, 0.9998, 0.0558], ["Ga", 0.1664, 0.1665, 0.056], ["Ga", 0.3336, 0.5004, 0.0565], ["Ga", 0.5011, 0.8343, 0.056], ["Ga", 0.5004, 0.3337, 0.0562], ["Ga", 0.6666, 0.6676, 0.0561], ["Ga", 0.8341, 0.0002, 0.0563], ["Ga", 0.6666, 0.1668, 0.0562], ["Ga", 0.8328, 0.4999, 0.0567], ["Ga", 0.0008, 0.8344, 0.0564], ["Ga", 0.0006, 0.3333, 0.0563], ["N", 0.0, 0.5, 0.0701], ["N", 0.1667, 0.8333, 0.0701], ["N", 0.0, 0.0, 0.0701], ["N", 0.1667, 0.3333, 0.0701], ["N", 0.3333, 0.6667, 0.0701], ["N", 0.3333, 0.1667, 0.0701], ["N", 0.5, 0.5, 0.0701], ["N", 0.6667, 0.8333, 0.0701], ["N", 0.5, 0.0, 0.0701], ["N", 0.6667, 0.3333, 0.0701], ["N", 0.8333, 0.6667, 0.0701], ["N", 0.8333, 0.1667, 0.0701], ["Ga", 0.0, 0.5, 0.1125], ["Ga", 0.1667, 0.8333, 0.1125], ["Ga", 0.0, 0.0, 0.1125], ["Ga", 0.1667, 0.3333, 0.1125], ["Ga", 0.3333, 0.6667, 0.1125], ["Ga", 0.3333, 0.1667, 0.1125], ["Ga", 0.5, 0.5, 0.1125], ["Ga", 0.6667, 0.8333, 0.1125], ["Ga", 0.5, 0.0, 0.1125], ["Ga", 0.6667, 0.3333, 0.1125], ["Ga", 0.8333, 0.6667, 0.1125], ["Ga", 0.8333, 0.1667, 0.1125], ["N", 0.1667, 0.6667, 0.1263], ["N", 0.3333, 1.0, 0.1263], ["N", 0.1667, 0.1667, 0.1263], ["N", 0.3333, 0.5, 0.1263], ["N", 0.5, 0.8333, 0.1263], ["N", 0.5, 0.3333, 0.1263], ["N", 0.6667, 0.6667, 0.1263], ["N", 0.8333, 1.0, 0.1263], ["N", 0.6667, 0.1667, 0.1263], ["N", 0.8333, 0.5, 0.1263], ["N", 0.0, 0.8333, 0.1263], ["N", 1.0, 0.3333, 0.1263], ["Ga", 0.1667, 0.6667, 0.1687], ["Ga", 0.3333, 1.0, 0.1687], ["Ga", 0.1667, 0.1667, 0.1687], ["Ga", 0.3333, 0.5, 0.1687], ["Ga", 0.5, 0.8333, 0.1687], ["Ga", 0.5, 0.3333, 0.1687], ["Ga", 0.6667, 0.6667, 0.1687], ["Ga", 0.8333, 1.0, 0.1687], ["Ga", 0.6667, 0.1667, 0.1687], ["Ga", 0.8333, 0.5, 0.1687], ["Ga", 0.0, 0.8333, 0.1687], ["Ga", 1.0, 0.3333, 0.1687], ["N", 0.0, 0.5, 0.1826], ["N", 0.1667, 0.8333, 0.1826], ["N", 0.0, 0.0, 0.1826], ["N", 0.1667, 0.3333, 0.1826], ["N", 0.3333, 0.6667, 0.1826], ["N", 0.3333, 0.1667, 0.1826], ["N", 0.5, 0.5, 0.1826], ["N", 0.6667, 0.8333, 0.1826], ["N", 0.5, 0.0, 0.1826], ["N", 0.6667, 0.3333, 0.1826], ["N", 0.8333, 0.6667, 0.1826], ["N", 0.8333, 0.1667, 0.1826], ["Ga", 0.0, 0.5, 0.2249], ["Ga", 0.1667, 0.8333, 0.2249], ["Ga", 0.0, 0.0, 0.2249], ["Ga", 0.1667, 0.3333, 0.2249], ["Ga", 0.3333, 0.6667, 0.2249], ["Ga", 0.3333, 0.1667, 0.2249], ["Ga", 0.5, 0.5, 0.2249], ["Ga", 0.6667, 0.8333, 0.2249], ["Ga", 0.5, 0.0, 0.2249], ["Ga", 0.6667, 0.3333, 0.2249], ["Ga", 0.8333, 0.6667, 0.2249], ["Ga", 0.8333, 0.1667, 0.2249], ["N", 0.1667, 0.6667, 0.2388], ["N", 0.3333, 1.0, 0.2388], ["N", 0.1667, 0.1667, 0.2388], ["N", 0.3333, 0.5, 0.2388], ["N", 0.5, 0.8333, 0.2388], ["N", 0.5, 0.3333, 0.2388], ["N", 0.6667, 0.6667, 0.2388], ["N", 0.8333, 1.0, 0.2388], ["N", 0.6667, 0.1667, 0.2388], ["N", 0.8333, 0.5, 0.2388], ["N", 0.0, 0.8333, 0.2388], ["N", 1.0, 0.3333, 0.2388], ["H", 0.3333, 1.0, 0.2609], ["H", 0.1667, 0.1667, 0.2609], ["H", 0.3333, 0.5, 0.2609], ["H", 0.5, 0.8333, 0.2609], ["H", 0.6667, 0.6667, 0.2609], ["H", 0.6667, 0.1667, 0.2609], ["H", 0.8333, 0.5, 0.2609], ["H", 0.0, 0.8333, 0.2609], ["H", 1.0, 0.3333, 0.2609], ["O", 0.8454, 0.3787, 0.7528], ["Sc", 0.165, 0.1525, 0.7814], ["Sc", 0.8147, 0.33, 0.6721], ["O", 0.4936, 0.4814, 0.6481], ["Sc", 0.0019, 0.6653, 0.6701], ["Sc", 0.0144, 0.3467, 0.9402], ["O", 0.1659, 0.1646, 0.6956], ["N", 0.1818, 0.1801, 0.849], ["O", 0.6974, 0.1922, 0.866], ["Al", 0.8495, 0.0221, 0.9385], ["Sc", 0.0538, 0.5491, 0.8901], ["O", 0.0066, 0.8468, 0.6969], ["O", 0.8484, 0.0149, 0.8589], ["O", 0.4834, 0.9588, 0.6473], ["O", 0.8506, 0.8328, 0.9146], ["O", 0.466, 0.8115, 0.6931], ["O", 0.3387, 0.8231, 0.8006], ["Sc", 0.4895, 0.6441, 0.6708], ["O", 0.7145, 0.8636, 0.9601], ["Sc", 0.5232, 0.518, 0.8789], ["Sc", 0.1672, 0.1806, 0.9308], ["O", 0.6752, 0.5163, 0.9137], ["Sc", 0.5389, 0.0325, 0.8458], ["Sc", 0.996, 0.1592, 0.673], ["O", 0.3541, 0.0203, 0.8544], ["O", 0.8616, 0.1552, 0.764], ["N", 0.9837, 0.4923, 0.649], ["Sc", 0.3502, 0.6918, 0.8392], ["Sc", 0.7142, 0.3688, 0.8524], ["O", 0.3714, 0.5356, 0.8566], ["Sc", 0.8307, 0.8306, 0.6737], ["O", 0.7082, 0.8642, 0.7778], ["O", 0.7137, 0.0187, 0.9119], ["N", 0.9928, 0.1753, 0.9158], ["Sc", 0.3354, 0.1768, 0.875], ["O", 0.194, 0.5195, 0.8123], ["Sc", 0.207, 0.3712, 0.8408], ["O", 0.186, 0.3468, 0.9599], ["O", 0.4985, 0.0174, 0.9595], ["O", 0.8488, 0.681, 0.9611], ["Sc", 0.1862, 0.0156, 0.6728], ["O", 0.8514, 0.6877, 0.6484], ["Sc", 0.6538, 0.9903, 0.6737], ["Sc", 0.9513, 0.5764, 0.741], ["Al", 0.9909, 0.8287, 0.9394], ["O", 0.8726, 0.3655, 0.9114], ["O", 0.6949, 0.6931, 0.8639], ["Al", 0.9874, 0.839, 0.7356], ["O", 0.3589, 0.6725, 0.9617], ["O", 0.8568, 0.5114, 0.7002], ["N", 0.4353, 0.6901, 0.7575], ["O", 0.0626, 0.7107, 0.8081], ["O", 0.2046, 0.0407, 0.9093], ["O", 0.1319, 0.532, 0.7479], ["O", 0.5085, 0.5077, 0.9602], ["Sc", 0.313, 0.6686, 0.7209], ["Sc", 0.6309, 0.6967, 0.7479], ["O", 0.9994, 0.997, 0.9576], ["Sc", 0.6793, 0.5128, 0.7139], ["O", 0.5276, 0.353, 0.86], ["O", 0.3434, 0.2025, 0.7566], ["O", 0.4981, 0.1696, 0.9145], ["O", 0.1655, 0.3044, 0.7531], ["Al", 0.4048, 0.1051, 0.7775], ["Sc", 0.6647, 0.8456, 0.8857], ["O", 0.6447, 0.6707, 0.7012], ["O", 0.1857, 0.6942, 0.8583], ["O", 0.1678, 0.5073, 0.9154], ["Al", 0.0092, 0.0317, 0.8447], ["Sc", 0.0145, 0.526, 0.8269], ["N", 0.6375, 0.0455, 0.8067], ["Sc", 0.3135, 0.3198, 0.7172], ["O", 0.5301, 0.6687, 0.9102], ["Sc", 0.6541, 0.1484, 0.9337], ["O", 0.6634, 0.1541, 0.6962], ["Sc", 0.1497, 0.4864, 0.6682], ["O", 0.8926, 0.5497, 0.8615], ["Al", 0.1876, 0.8172, 0.7829], ["Al", 0.4629, 0.3598, 0.779], ["O", 0.8249, 0.992, 0.6924], ["Sc", 0.7356, 0.2381, 0.7842], ["Sc", 0.2709, 0.5023, 0.7741], ["O", 0.4809, 0.039, 0.7539], ["O", 0.3369, 0.1797, 0.9599], ["Sc", 0.4896, 0.1289, 0.7119], ["O", 0.004, 0.9982, 0.6487], ["O", 0.8187, 0.1595, 0.6488], ["O", 0.1795, 0.8361, 0.6479], ["O", 0.8231, 0.3768, 0.8155], ["N", 0.4946, 0.3199, 0.7008], ["O", 0.533, 0.4864, 0.7523], ["O", 0.0086, 0.9918, 0.7536], ["Sc", 0.5123, 0.8917, 0.7751], ["O", 0.6509, 0.3325, 0.6479], ["O", 0.2397, 0.9959, 0.7943], ["Sc", 0.6744, 0.6827, 0.9401], ["O", 0.1502, 0.8614, 0.9591], ["O", 0.032, 0.3843, 0.8592], ["O", 0.672, 0.3351, 0.959], ["O", 0.0094, 0.8742, 0.854], ["O", 0.3596, 0.3453, 0.9084], ["O", 0.6568, 0.8146, 0.6489], ["Sc", 0.1737, 0.8619, 0.8404], ["Sc", 0.9897, 0.3201, 0.7389], ["N", 0.5467, 0.8511, 0.8516], ["O", 0.8309, 0.1601, 0.9607], ["Sc", 0.8414, 0.506, 0.9374], ["O", 0.1816, 0.6773, 0.6907], ["N", 0.8238, 0.6716, 0.744], ["O", 0.3271, 0.3645, 0.7987], ["O", 0.3433, 0.1743, 0.6467], ["O", 0.1375, 0.3222, 0.6467], ["O", 0.9903, 0.3234, 0.6957], ["O", 0.9593, 0.0394, 0.8067], ["Sc", 0.3281, 0.0149, 0.9381], ["Al", 0.494, 0.3259, 0.6606], ["O", 0.9777, 0.4879, 0.9628], ["Sc", 0.8842, 0.1992, 0.8822], ["Sc", 0.8717, 0.7144, 0.8799], ["Sc", 0.7195, 0.9328, 0.8227], ["O", 0.329, 0.9761, 0.6926], ["O", 0.3213, 0.508, 0.7002], ["Sc", 0.3434, 0.5378, 0.9351], ["Sc", 0.5092, 0.3424, 0.9353], ["Al", 0.3312, 0.8348, 0.6693], ["O", 0.5427, 0.2639, 0.7924], ["Al", 0.8769, 0.0091, 0.7714], ["O", 0.3284, 0.6562, 0.6473], ["O", 0.9879, 0.6865, 0.9134], ["O", 0.1153, 0.7919, 0.7486]]}, "structure_after_r2scan": {"lattice_angstrom": [[9.567, 5.524, 0.0], [-9.567, 5.524, 0.0], [0.0, 0.0, 46.186]], "sites_fractional": [["Ga", 0.995, 0.4956, 0.6084], ["Ga", 0.1662, 0.8304, 0.6071], ["Ga", 0.9985, 0.9965, 0.6078], ["Ga", 0.1613, 0.3288, 0.6072], ["Ga", 0.3306, 0.6634, 0.6068], ["Ga", 0.331, 0.1634, 0.6063], ["Ga", 0.4969, 0.496, 0.607], ["Ga", 0.6626, 0.8285, 0.6079], ["Ga", 0.4956, 0.994, 0.6082], ["Ga", 0.6651, 0.3317, 0.6071], ["Ga", 0.8319, 0.6643, 0.6083], ["Ga", 0.8302, 0.1648, 0.608], ["N", 0.1639, 0.6632, 0.5935], ["N", 0.3319, 0.9972, 0.5934], ["N", 0.1637, 0.1632, 0.5936], ["N", 0.3302, 0.4957, 0.5937], ["N", 0.4983, 0.829, 0.5933], ["N", 0.498, 0.3309, 0.5932], ["N", 0.6647, 0.6634, 0.5941], ["N", 0.8306, 0.9966, 0.5947], ["N", 0.6624, 0.1626, 0.5943], ["N", 0.8301, 0.4986, 0.5935], ["N", 0.9993, 0.8312, 0.5938], ["N", 0.9951, 0.3295, 0.5931], ["Ga", 0.166, 0.666, 0.5515], ["Ga", 0.3334, 0.9995, 0.5513], ["Ga", 0.1661, 0.1663, 0.5514], ["Ga", 0.3329, 0.4994, 0.5514], ["Ga", 0.5, 0.8329, 0.5513], ["Ga", 0.5001, 0.3333, 0.5511], ["Ga", 0.6668, 0.6664, 0.5517], ["Ga", 0.833, 0.9998, 0.5519], ["Ga", 0.6661, 0.166, 0.5518], ["Ga", 0.8333, 0.5002, 0.5515], ["Ga", 1.0, 0.8331, 0.5516], ["Ga", 0.9991, 0.3331, 0.5514], ["N", 0.0, 0.5, 0.5374], ["N", 0.1667, 0.8333, 0.5374], ["N", 0.0, 0.0, 0.5374], ["N", 0.1667, 0.3333, 0.5374], ["N", 0.3333, 0.6667, 0.5374], ["N", 0.3333, 0.1667, 0.5374], ["N", 0.5, 0.5, 0.5374], ["N", 0.6667, 0.8333, 0.5374], ["N", 0.5, 0.0, 0.5374], ["N", 0.6667, 0.3333, 0.5374], ["N", 0.8333, 0.6667, 0.5374], ["N", 0.8333, 0.1667, 0.5374], ["Ga", 0.0, 0.5, 0.495], ["Ga", 0.1667, 0.8333, 0.495], ["Ga", 0.0, 0.0, 0.495], ["Ga", 0.1667, 0.3333, 0.495], ["Ga", 0.3333, 0.6667, 0.495], ["Ga", 0.3333, 0.1667, 0.495], ["Ga", 0.5, 0.5, 0.495], ["Ga", 0.6667, 0.8333, 0.495], ["Ga", 0.5, 0.0, 0.495], ["Ga", 0.6667, 0.3333, 0.495], ["Ga", 0.8333, 0.6667, 0.495], ["Ga", 0.8333, 0.1667, 0.495], ["N", 0.1667, 0.6667, 0.4812], ["N", 0.3333, 1.0, 0.4812], ["N", 0.1667, 0.1667, 0.4812], ["N", 0.3333, 0.5, 0.4812], ["N", 0.5, 0.8333, 0.4812], ["N", 0.5, 0.3333, 0.4812], ["N", 0.6667, 0.6667, 0.4812], ["N", 0.8333, 1.0, 0.4812], ["N", 0.6667, 0.1667, 0.4812], ["N", 0.8333, 0.5, 0.4812], ["N", 0.0, 0.8333, 0.4812], ["N", 1.0, 0.3333, 0.4812], ["Ga", 0.1667, 0.6667, 0.4388], ["Ga", 0.3333, 1.0, 0.4388], ["Ga", 0.1667, 0.1667, 0.4388], ["Ga", 0.3333, 0.5, 0.4388], ["Ga", 0.5, 0.8333, 0.4388], ["Ga", 0.5, 0.3333, 0.4388], ["Ga", 0.6667, 0.6667, 0.4388], ["Ga", 0.8333, 1.0, 0.4388], ["Ga", 0.6667, 0.1667, 0.4388], ["Ga", 0.8333, 0.5, 0.4388], ["Ga", 0.0, 0.8333, 0.4388], ["Ga", 1.0, 0.3333, 0.4388], ["N", 0.0, 0.5, 0.4249], ["N", 0.1667, 0.8333, 0.4249], ["N", 0.0, 0.0, 0.4249], ["N", 0.1667, 0.3333, 0.4249], ["N", 0.3333, 0.6667, 0.4249], ["N", 0.3333, 0.1667, 0.4249], ["N", 0.5, 0.5, 0.4249], ["N", 0.6667, 0.8333, 0.4249], ["N", 0.5, 0.0, 0.4249], ["N", 0.6667, 0.3333, 0.4249], ["N", 0.8333, 0.6667, 0.4249], ["N", 0.8333, 0.1667, 0.4249], ["Ga", 0.0, 0.5, 0.3826], ["Ga", 0.1667, 0.8333, 0.3826], ["Ga", 0.0, 0.0, 0.3826], ["Ga", 0.1667, 0.3333, 0.3826], ["Ga", 0.3333, 0.6667, 0.3826], ["Ga", 0.3333, 0.1667, 0.3826], ["Ga", 0.5, 0.5, 0.3826], ["Ga", 0.6667, 0.8333, 0.3826], ["Ga", 0.5, 0.0, 0.3826], ["Ga", 0.6667, 0.3333, 0.3826], ["Ga", 0.8333, 0.6667, 0.3826], ["Ga", 0.8333, 0.1667, 0.3826], ["N", 0.1667, 0.6667, 0.3687], ["N", 0.3333, 1.0, 0.3687], ["N", 0.1667, 0.1667, 0.3687], ["N", 0.3333, 0.5, 0.3687], ["N", 0.5, 0.8333, 0.3687], ["N", 0.5, 0.3333, 0.3687], ["N", 0.6667, 0.6667, 0.3687], ["N", 0.8333, 1.0, 0.3687], ["N", 0.6667, 0.1667, 0.3687], ["N", 0.8333, 0.5, 0.3687], ["N", 0.0, 0.8333, 0.3687], ["N", 1.0, 0.3333, 0.3687], ["H", 0.3333, 1.0, 0.3466], ["H", 0.1667, 0.1667, 0.3466], ["H", 0.3333, 0.5, 0.3466], ["H", 0.5, 0.8333, 0.3466], ["H", 0.6667, 0.6667, 0.3466], ["H", 0.6667, 0.1667, 0.3466], ["H", 0.8333, 0.5, 0.3466], ["H", 0.0, 0.8333, 0.3466], ["H", 1.0, 0.3333, 0.3466], ["Ga", 0.0025, 0.5038, 0.0015], ["Ga", 0.1657, 0.8359, 0.9988], ["Ga", 0.002, 0.0016, 0.9989], ["Ga", 0.1734, 0.338, 0.0003], ["Ga", 0.3384, 0.6711, 0.9996], ["Ga", 0.3357, 0.17, 0.0004], ["Ga", 0.5012, 0.5031, 0.0006], ["Ga", 0.6729, 0.8421, 0.9992], ["Ga", 0.5024, 0.0019, 0.9994], ["Ga", 0.67, 0.335, 0.9998], ["Ga", 0.8367, 0.6705, 0.0017], ["Ga", 0.8353, 0.1688, 0.0008], ["N", 0.1703, 0.6724, 0.0133], ["N", 0.3345, 0.0015, 0.0131], ["N", 0.1681, 0.1679, 0.0133], ["N", 0.3365, 0.503, 0.0146], ["N", 0.5058, 0.8388, 0.0136], ["N", 0.5034, 0.3361, 0.0136], ["N", 0.6688, 0.6714, 0.0134], ["N", 0.8393, 0.0048, 0.0142], ["N", 0.6686, 0.1691, 0.0138], ["N", 0.8334, 0.5022, 0.0145], ["N", 0.0022, 0.8374, 0.0142], ["N", 0.0043, 0.3357, 0.0138], ["Ga", 0.1677, 0.6681, 0.0558], ["Ga", 0.3334, 0.9998, 0.0557], ["Ga", 0.1664, 0.1665, 0.0559], ["Ga", 0.3336, 0.5004, 0.0564], ["Ga", 0.5011, 0.8343, 0.0558], ["Ga", 0.5006, 0.3338, 0.056], ["Ga", 0.6667, 0.6676, 0.056], ["Ga", 0.8343, 0.0004, 0.0561], ["Ga", 0.6666, 0.1668, 0.0561], ["Ga", 0.8329, 0.4999, 0.0565], ["Ga", 0.0008, 0.8345, 0.0563], ["Ga", 0.0007, 0.3333, 0.0561], ["N", 0.0, 0.5, 0.0701], ["N", 0.1667, 0.8333, 0.0701], ["N", 0.0, 0.0, 0.0701], ["N", 0.1667, 0.3333, 0.0701], ["N", 0.3333, 0.6667, 0.0701], ["N", 0.3333, 0.1667, 0.0701], ["N", 0.5, 0.5, 0.0701], ["N", 0.6667, 0.8333, 0.0701], ["N", 0.5, 0.0, 0.0701], ["N", 0.6667, 0.3333, 0.0701], ["N", 0.8333, 0.6667, 0.0701], ["N", 0.8333, 0.1667, 0.0701], ["Ga", 0.0, 0.5, 0.1125], ["Ga", 0.1667, 0.8333, 0.1125], ["Ga", 0.0, 0.0, 0.1125], ["Ga", 0.1667, 0.3333, 0.1125], ["Ga", 0.3333, 0.6667, 0.1125], ["Ga", 0.3333, 0.1667, 0.1125], ["Ga", 0.5, 0.5, 0.1125], ["Ga", 0.6667, 0.8333, 0.1125], ["Ga", 0.5, 0.0, 0.1125], ["Ga", 0.6667, 0.3333, 0.1125], ["Ga", 0.8333, 0.6667, 0.1125], ["Ga", 0.8333, 0.1667, 0.1125], ["N", 0.1667, 0.6667, 0.1263], ["N", 0.3333, 1.0, 0.1263], ["N", 0.1667, 0.1667, 0.1263], ["N", 0.3333, 0.5, 0.1263], ["N", 0.5, 0.8333, 0.1263], ["N", 0.5, 0.3333, 0.1263], ["N", 0.6667, 0.6667, 0.1263], ["N", 0.8333, 1.0, 0.1263], ["N", 0.6667, 0.1667, 0.1263], ["N", 0.8333, 0.5, 0.1263], ["N", 0.0, 0.8333, 0.1263], ["N", 1.0, 0.3333, 0.1263], ["Ga", 0.1667, 0.6667, 0.1687], ["Ga", 0.3333, 1.0, 0.1687], ["Ga", 0.1667, 0.1667, 0.1687], ["Ga", 0.3333, 0.5, 0.1687], ["Ga", 0.5, 0.8333, 0.1687], ["Ga", 0.5, 0.3333, 0.1687], ["Ga", 0.6667, 0.6667, 0.1687], ["Ga", 0.8333, 1.0, 0.1687], ["Ga", 0.6667, 0.1667, 0.1687], ["Ga", 0.8333, 0.5, 0.1687], ["Ga", 0.0, 0.8333, 0.1687], ["Ga", 1.0, 0.3333, 0.1687], ["N", 0.0, 0.5, 0.1826], ["N", 0.1667, 0.8333, 0.1826], ["N", 0.0, 0.0, 0.1826], ["N", 0.1667, 0.3333, 0.1826], ["N", 0.3333, 0.6667, 0.1826], ["N", 0.3333, 0.1667, 0.1826], ["N", 0.5, 0.5, 0.1826], ["N", 0.6667, 0.8333, 0.1826], ["N", 0.5, 0.0, 0.1826], ["N", 0.6667, 0.3333, 0.1826], ["N", 0.8333, 0.6667, 0.1826], ["N", 0.8333, 0.1667, 0.1826], ["Ga", 0.0, 0.5, 0.2249], ["Ga", 0.1667, 0.8333, 0.2249], ["Ga", 0.0, 0.0, 0.2249], ["Ga", 0.1667, 0.3333, 0.2249], ["Ga", 0.3333, 0.6667, 0.2249], ["Ga", 0.3333, 0.1667, 0.2249], ["Ga", 0.5, 0.5, 0.2249], ["Ga", 0.6667, 0.8333, 0.2249], ["Ga", 0.5, 0.0, 0.2249], ["Ga", 0.6667, 0.3333, 0.2249], ["Ga", 0.8333, 0.6667, 0.2249], ["Ga", 0.8333, 0.1667, 0.2249], ["N", 0.1667, 0.6667, 0.2388], ["N", 0.3333, 1.0, 0.2388], ["N", 0.1667, 0.1667, 0.2388], ["N", 0.3333, 0.5, 0.2388], ["N", 0.5, 0.8333, 0.2388], ["N", 0.5, 0.3333, 0.2388], ["N", 0.6667, 0.6667, 0.2388], ["N", 0.8333, 1.0, 0.2388], ["N", 0.6667, 0.1667, 0.2388], ["N", 0.8333, 0.5, 0.2388], ["N", 0.0, 0.8333, 0.2388], ["N", 1.0, 0.3333, 0.2388], ["H", 0.3333, 1.0, 0.2609], ["H", 0.1667, 0.1667, 0.2609], ["H", 0.3333, 0.5, 0.2609], ["H", 0.5, 0.8333, 0.2609], ["H", 0.6667, 0.6667, 0.2609], ["H", 0.6667, 0.1667, 0.2609], ["H", 0.8333, 0.5, 0.2609], ["H", 0.0, 0.8333, 0.2609], ["H", 1.0, 0.3333, 0.2609], ["O", 0.844, 0.3762, 0.7527], ["Sc", 0.1634, 0.148, 0.7798], ["Sc", 0.8116, 0.3281, 0.6723], ["O", 0.4923, 0.4804, 0.6478], ["Sc", 0.0001, 0.6645, 0.6702], ["Sc", 0.0154, 0.3442, 0.9401], ["O", 0.1648, 0.1641, 0.6951], ["N", 0.1819, 0.1788, 0.8507], ["O", 0.6975, 0.1856, 0.8669], ["Al", 0.8499, 0.0191, 0.9387], ["Sc", 0.0561, 0.5472, 0.89], ["O", 0.0046, 0.8439, 0.6968], ["O", 0.8499, 0.0117, 0.8585], ["O", 0.4813, 0.9561, 0.6471], ["O", 0.852, 0.8295, 0.9146], ["O", 0.4638, 0.8098, 0.693], ["O", 0.3373, 0.8187, 0.8006], ["Sc", 0.4879, 0.6425, 0.671], ["O", 0.7155, 0.8606, 0.96], ["Sc", 0.5237, 0.515, 0.8786], ["Sc", 0.1683, 0.1783, 0.9306], ["O", 0.6771, 0.5138, 0.9136], ["Sc", 0.5384, 0.0288, 0.8461], ["Sc", 0.9942, 0.1578, 0.6729], ["O", 0.3531, 0.0163, 0.8542], ["O", 0.8603, 0.1527, 0.7643], ["N", 0.9822, 0.491, 0.6489], ["Sc", 0.3496, 0.6873, 0.8388], ["Sc", 0.717, 0.3646, 0.8543], ["O", 0.373, 0.5313, 0.8558], ["Sc", 0.8288, 0.8291, 0.6737], ["O", 0.7078, 0.8621, 0.7777], ["O", 0.7161, 0.0162, 0.9119], ["N", 0.9933, 0.1722, 0.9158], ["Sc", 0.3374, 0.1732, 0.8753], ["O", 0.1922, 0.5143, 0.8121], ["Sc", 0.205, 0.3669, 0.8408], ["O", 0.1864, 0.3439, 0.9598], ["O", 0.5005, 0.0163, 0.9594], ["O", 0.8505, 0.6787, 0.961], ["Sc", 0.1852, 0.0145, 0.6728], ["O", 0.8507, 0.6876, 0.6481], ["Sc", 0.6508, 0.9884, 0.6738], ["Sc", 0.9502, 0.5731, 0.7408], ["Al", 0.9923, 0.8262, 0.9394], ["O", 0.8736, 0.363, 0.9112], ["O", 0.6959, 0.6908, 0.8639], ["Al", 0.9856, 0.8354, 0.7355], ["O", 0.3579, 0.6682, 0.9613], ["O", 0.8542, 0.5084, 0.6998], ["N", 0.4348, 0.6858, 0.7575], ["O", 0.0622, 0.7059, 0.808], ["O", 0.2063, 0.0376, 0.9096], ["O", 0.1306, 0.5283, 0.7475], ["O", 0.5108, 0.5055, 0.9602], ["Sc", 0.3116, 0.6672, 0.721], ["Sc", 0.6321, 0.6934, 0.7481], ["O", 0.9998, 0.9949, 0.9575], ["Sc", 0.6774, 0.5107, 0.7135], ["O", 0.5298, 0.3489, 0.8605], ["O", 0.3426, 0.1978, 0.7554], ["O", 0.4986, 0.1673, 0.9144], ["O", 0.1638, 0.3005, 0.7521], ["Al", 0.4027, 0.0999, 0.7767], ["Sc", 0.6654, 0.8422, 0.8856], ["O", 0.6438, 0.6702, 0.7011], ["O", 0.1862, 0.6901, 0.8583], ["O", 0.1689, 0.5016, 0.9148], ["Al", 0.0115, 0.0298, 0.8445], ["Sc", 0.0129, 0.5209, 0.827], ["N", 0.637, 0.0427, 0.8069], ["Sc", 0.3119, 0.3193, 0.7166], ["O", 0.5312, 0.6645, 0.9101], ["Sc", 0.6564, 0.1466, 0.9334], ["O", 0.66, 0.1522, 0.6961], ["Sc", 0.1479, 0.4844, 0.6685], ["O", 0.8948, 0.5479, 0.8617], ["Al", 0.1863, 0.8125, 0.7828], ["Al", 0.4603, 0.3543, 0.778], ["O", 0.8232, 0.9913, 0.6922], ["Sc", 0.7344, 0.2362, 0.7846], ["Sc", 0.2689, 0.4979, 0.7737], ["O", 0.4773, 0.0313, 0.7535], ["O", 0.3387, 0.1787, 0.9599], ["Sc", 0.4867, 0.1272, 0.7121], ["O", 0.0023, 0.9969, 0.6486], ["O", 0.8161, 0.1577, 0.6486], ["O", 0.1782, 0.8346, 0.6478], ["O", 0.8201, 0.3708, 0.8166], ["N", 0.4927, 0.3178, 0.7002], ["O", 0.5313, 0.482, 0.7517], ["O", 0.005, 0.9885, 0.7529], ["Sc", 0.5122, 0.8885, 0.7754], ["O", 0.6498, 0.3315, 0.6475], ["O", 0.2379, 0.9918, 0.7934], ["Sc", 0.6759, 0.6798, 0.9399], ["O", 0.1518, 0.86, 0.959], ["O", 0.0316, 0.3816, 0.8593], ["O", 0.6735, 0.3335, 0.9589], ["O", 0.0102, 0.8713, 0.8534], ["O", 0.3618, 0.3446, 0.9087], ["O", 0.6555, 0.8135, 0.6488], ["Sc", 0.1741, 0.8572, 0.8403], ["Sc", 0.9875, 0.3164, 0.7389], ["N", 0.547, 0.8474, 0.8512], ["O", 0.8316, 0.1582, 0.9605], ["Sc", 0.8432, 0.5043, 0.9372], ["O", 0.1799, 0.6761, 0.6906], ["N", 0.8213, 0.6673, 0.7436], ["O", 0.3231, 0.3565, 0.7976], ["O", 0.3416, 0.1726, 0.6463], ["O", 0.1358, 0.3216, 0.6465], ["O", 0.9883, 0.3219, 0.6955], ["O", 0.9639, 0.0407, 0.8064], ["Sc", 0.3303, 0.0132, 0.9383], ["Al", 0.4924, 0.3242, 0.6602], ["O", 0.9791, 0.4855, 0.9626], ["Sc", 0.8853, 0.1954, 0.882], ["Sc", 0.8731, 0.7124, 0.8797], ["Sc", 0.7205, 0.93, 0.8227], ["O", 0.3278, 0.9746, 0.6923], ["O", 0.3193, 0.5069, 0.6999], ["Sc", 0.3445, 0.5336, 0.9347], ["Sc", 0.5109, 0.3404, 0.9352], ["Al", 0.3297, 0.8326, 0.6693], ["O", 0.5408, 0.2589, 0.791], ["Al", 0.8763, 0.0072, 0.7715], ["O", 0.3266, 0.6549, 0.6472], ["O", 0.9895, 0.6849, 0.9134], ["O", 0.1123, 0.787, 0.7486]]}, "definitions": "The barrier for holes is the channel's valence edge less the insulator's, and that for electrons is the insulator's conduction edge less the channel's. By our own rule, the glass's valence edge passes over one filled level for every 20 anions, which in oxides usually puts it 0.2 to 0.7 eV under the highest, and with nitrogen can put it further. Its conduction edge passes over up to as many empty levels that are spread over fewer than ten atoms.", "run_times": ["r²SCAN and HSE06 on the channel's crystal (4 atoms): 11 s on 16 vCPUs (Intel Xeon).", "melt, quench and vibrations of the glass with PET-MAD, 6 runs (109 atoms): 1,763 to 2,890 s each on 4 vCPUs (AMD EPYC).", "r²SCAN relaxation of the glass in the DFT code, 6 runs (109 atoms): 125 to 266 s each on 16 vCPUs (AMD EPYC, Intel Xeon).", "levels of the glass in the DFT code, once with HSE06 and twice with dielectric-dependent PBE0, 6 runs (109 atoms): 244 to 456 s each on 16 vCPUs (AMD EPYC, Intel Xeon).", "melt and quench of the insulator on the channel with PET-MAD, 10 runs (298 atoms): 784 to 1,813 s each on 16 vCPUs (AMD EPYC, Intel Xeon).", "r²SCAN relaxation of the stack in the DFT code, 10 runs (388 atoms): 378 to 785 s each on 16 vCPUs (AMD EPYC, Intel Xeon)."]}